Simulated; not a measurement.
{"formula": "HfPdAu", "space_group": "Cmmm", "property": "electric field gradients and quadrupole couplings", "method": {"name": "r²SCAN", "program": "our DFT code", "known_error": "These runs use's own PAW data, which differ from the ground state's."}, "notes": ["The gradients are for atoms at rest. Vzz is the tensor's principal value of largest size. A coupling is the size of eQVzz/h, for the isotope's tabulated quadrupole moment Q (Stone, IAEA, INDC(NDS)-0833, 2021). A site's number counts its element's sites in the structure's order.", "Spin–orbit coupling is left out, which can move the gradients at and beside Hf and Au. In our tests it moved some heavy elements' by next to nothing, and Bi's in Bi₂Se₃ by over half."], "caution": "Some of these results are doubtful; see the notes after them.", "values": {"sites": {"Hf1": {"Vzz_1e21_V_per_m2": -6.55, "asymmetry": 0.01, "isotope": "177Hf", "quadrupole_coupling_size_MHz": 534, "highest_NQR_line_MHz": 114}, "Hf2": {"Vzz_1e21_V_per_m2": 6.17, "asymmetry": 0.26, "isotope": "177Hf", "quadrupole_coupling_size_MHz": 502, "highest_NQR_line_MHz": 107}, "Pd": {"Vzz_1e21_V_per_m2": -8.48, "asymmetry": 0.29, "isotope": "105Pd", "quadrupole_coupling_size_MHz": 135, "highest_NQR_line_MHz": 40.0}, "Au": {"Vzz_1e21_V_per_m2": -9.43, "asymmetry": 0.5, "Vzz_axis": "along b (along its bonds to Au and Hf)", "isotope": "197Au", "quadrupole_coupling_size_MHz": 125, "highest_NQR_line_MHz": 64.9}}}, "structure": {"cell": {"a": 4.926, "b": 8.676, "c": 4.93}, "sites": [["Hf", "2a", 0, 0, 0], ["Hf", "2c", 0.5, 0, 0.5], ["Pd", "4i", 0, 0.3394, 0], ["Au", "4j", 0, 0.1669, 0.5]], "relaxed_in": "r²SCAN", "starting_structure": "a calculated one from the Alexandria database"}, "ground_state": {"method": "r²SCAN", "program": "our DFT code", "energy_above_hull_meV_per_atom": 29, "magnetic_order": "none"}, "notes_on_the_results": {"notes": ["By Löwdin's projections in our DFT code, Au's d orbitals hold 9.53 electrons, and dxy + dx²−y² − (dxz + dyz)/2 − dz² is +0.03, with z along the axis of Vzz. These counts move charge from anions to cations, so they compare only between sites with like neighbours, and to about 0.03 electron. A positive imbalance makes Vzz more positive, but uneven p orbitals, which aren't counted, often outweigh it.", "The gradient at Pd is what is left of large parts that cancel. In our repeats of gradients over 0.3 × 10²¹ V/m² that passed our other checks, our DFT code's and VASP's sizes differed by over a quarter at 3 of 36 sites of Pd.", "The gradient at Au is less sure than the known error says. Those of linear gold(I) were 11 to 38% too small, and those of square-planar gold(III) up to 1.9 mm/s off, most of all where the measured one is near zero.", "At Hf1, Hf2 and Pd, a coarser mesh of k-points may change the gradient by up to a quarter, or by 0.04 × 10²¹ V/m² where it is small.", "The remaining notes are on the crystal's structure and ground state.", "The crystal lies 29 meV per atom above another structure of this formula, one from OQMD in space group I4mm."]}, "run_times": {"this_property": ["Our DFT code, r²SCAN single point with electric field gradients (6 atoms, 3,888 k-points): 2.4 min on 4 vCPUs (Intel Xeon).", "Our DFT code, r²SCAN single point with electric field gradients on a coarser k-mesh as a check (6 atoms, 1,944 k-points): 3.8 min on 4 vCPUs (Intel Xeon).", "Our DFT code, r²SCAN single point (6 atoms, 800 k-points): 50 s on 4 vCPUs (Intel Xeon).", "Together these used 28 vCPU-minutes."]}}